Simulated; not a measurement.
{"formula": "BiPdTeO6", "space_group": "P-31c", "property": "effective masses", "method": {"name": "r²SCAN without spin–orbit coupling or phonons, as the bare bands' conductivity masses, averaged over each edge's carriers at 300 K", "program": "The DFT code and BoltzTraP2 26.3.1", "known_error": "We have no test on magnets or on bands as narrow as its holes', whose masses depend strongly on the functional, and whose real carriers often hop as small polarons."}, "notes": ["A carrier's mass is the harmonic mean over directions.", "The distance to the next band is the least at one k-point, among the states within 0.1 eV of the edge.", "The masses are averaged over magnetic domains.", "Spin–orbit coupling on its heavy atoms can change the masses markedly.", "The moments are held in their order, which a real crystal may have lost at 300 K. Another order, even of nearly the same energy, can halve or double a heavy mass.", "The remaining notes are on the crystal's structure and ground state.", "r²SCAN can choose the wrong magnetic order, or give one to a crystal that really has none."], "caution": "Some of these results are doubtful; see the notes after them.", "structure": {"cell": {"a": 5.308, "c": 9.894}, "sites": [["Bi", "2b", 0, 0, 0], ["Pd", "2c", "1/3", "2/3", 0.25], ["Te", "2d", "2/3", "1/3", 0.25], ["O", "12i", 0.0218, 0.3739, 0.6398]], "relaxed_in": "r²SCAN", "starting_structure": "a calculated one from the Alexandria database"}, "values": {"electron_mass_mₑ": 0.97, "electron_masses_by_direction_mₑ": {"in the ab plane": 1.0, "along c": 0.9}, "electron_density_of_states_mass_mₑ": 0.96, "effective_density_of_conduction_states_at_300_K_per_cm3": 2.3e+19, "conduction_bottom_at": "M", "distance_to_the_next_conduction_band_of_its_spin_eV": 0.5, "hole_mass_mₑ": 5.9, "hole_masses_by_direction_mₑ": {"in the ab plane": 4.3, "along c": 22}, "hole_density_of_states_mass_mₑ": 5.9, "effective_density_of_valence_states_at_300_K_per_cm3": 3.6e+20, "valence_top_at": "Γ", "distance_to_the_next_valence_band_of_its_spin_eV": 1.17}, "ground_state": {"method": "r²SCAN", "program": "dft", "energy_above_hull_meV_per_atom": 7, "magnetic_order": "antiferromagnetic"}, "notes_on_the_results": {"notes": ["The gap of these bands, 0.43 eV, is well under HSE06's, 1.70, but HSE06 can overstate the gaps of such compounds, so either may be the nearer.", "The real crystal may be a metal, without these band edges.", "The remaining notes are on the crystal's structure and ground state.", "A distortion to a lower symmetry strains the crystal by up to 1.9% and shifts atoms by up to 0.06 Å, which is averaged out in the structure that is given.", "Without a U, the gap in r²SCAN of a compound with moments on an open d shell can be several times too narrow."]}, "run_times": {"this_property": ["r²SCAN single point with band energies, 6 runs (18 atoms, 160 k-points, spin-polarised): from 23 s (bands at 1 k-point) to 2.3 min (bands at 320 k-points) on 16 vCPUs (AMD EPYC), summing to 7.0 min.", "BoltzTraP2, band interpolation and Boltzmann transport (18 atoms, 6 bands, 446 irreducible k-points): 7 s on 4 vCPUs (AMD EPYC).", "Together these used 1.9 vCPU-hours."]}}